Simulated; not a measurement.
{"formula": "C8H6CrO4", "space_group": "P-1", "property": "Bader charges", "method": {"name": "r²SCAN+rVV10, with Bader's analysis of the density", "program": "our DFT code", "known_error": "In our tests on over 100 crystals, our DFT code's and VASP's mean charges of an element differed by 0.01 e in the median, and by about 0.3 e at most, in perchlorates, where our DFT code's match a calculation with all the electrons."}, "notes": ["Sites are numbered by element in the order of the structure's list, and are given only where an element's atoms differ by 0.05 e or more.", "A Bader charge is not an oxidation state: in a salt it's usually smaller, and in an alloy it also counts how the atoms share the space.", "Our own script averages the atoms' charges, and gives any maximum of the density on a bond between two like atoms of a non-metal or metalloid to those atoms.", "The remaining notes are on the crystal's structure and ground state.", "In a crystal of molecules, the gap in r²SCAN+rVV10 was typically 35 to 45% narrower than by G₀W₀ in our tests."], "structure": {"cell": {"a": 6.252, "b": 6.559, "c": 10.789, "alpha": 82.72, "beta": 81.37, "gamma": 71.85}, "sites": [["Cr", "2i", 0.1635, 0.0998, 0.2452], ["H", "2i", 0.0544, 0.3125, 0.4682], ["H", "2i", 0.0728, 0.469, 0.7923], ["H", "2i", 0.2576, 0.5614, 0.6644], ["H", "2i", 0.2679, 0.4574, 0.1252], ["H", "2i", 0.4507, 0.2372, 0.3749], ["H", "2i", 0.5512, 0.2757, 0.1457], ["C", "2i", 0.0492, 0.2021, 0.0903], ["C", "2i", 0.0687, 0.0207, 0.7181], ["C", "2i", 0.0884, 0.3575, 0.3688], ["C", "2i", 0.0868, 0.5699, 0.7061], ["C", "2i", 0.2759, 0.9067, 0.379], ["C", "2i", 0.3202, 0.3133, 0.3141], ["C", "2i", 0.3761, 0.3375, 0.1852], ["C", "2i", 0.3807, 0.8952, 0.1548], ["O", "2i", 0.0238, 0.7492, 1.0044], ["O", "2i", 0.2192, 0.0906, 0.6899], ["O", "2i", 0.3434, 0.7685, 0.454], ["O", "2i", 0.4791, 0.23, 0.9013]], "relaxed_in": "r²SCAN+rVV10", "starting_structure": "a measured one from the Crystallography Open Database"}, "values": {"mean_charges_e": {"Cr": 1.24, "H": 0.09, "C": 0.39, "O": -1.22}, "charges_of_unlike_sites_e": {"C1": 0.95, "C2": 0.89, "C3": -0.14, "C4": -0.16, "C5": 0.92, "C6": -0.13, "C7": -0.16, "C8": 0.93}, "mean_basin_volumes_Å3": {"Cr": 8.2, "H": 6.1, "C": 10.3, "O": 19.5}}, "ground_state": {"method": "r²SCAN+rVV10", "program": "our DFT code", "energy_above_hull_meV_per_atom": 424, "magnetic_order": "none"}, "notes_on_the_results": {"notes": ["The remaining notes are on the crystal's structure and ground state.", "Its volume ends 6% smaller than in the measured structure from which it began. The calculation leaves out thermal and zero-point expansion."]}, "run_times": {"this_property": ["Our DFT code, r²SCAN+rVV10 single point with Bader charges (38 atoms, 108 k-points): 40 s on 16 vCPUs (AMD EPYC)."]}}